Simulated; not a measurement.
{"formula": "C5H8Cl3GaN2", "space_group": "C2/c", "property": "relaxed structure and formation energy", "method": {"name": "r²SCAN+rVV10", "program": "dft", "known_error": "On molecular and organic crystals with hydrogen in our tests, none with a Hubbard U, it put 14 formation energies 0.1 eV per atom below their measured enthalpies, and made volumes 5% too small, on average. Its competing phases and elements may have used any of our builds. Put on one zero, their energies agreed within 0.13 meV per atom in nine of ten, but about one magnetic run in fifty ended in another state."}, "notes": ["A learned potential took the relaxation's first steps, and DFT finished it. No distortion of lower symmetry was looked for, except any that an order of spins or orbitals brings, so the crystal may be unstable against one.", "The hull is built from a list of measured and predicted phases of these elements, in the same method. Most of those were relaxed by a learned potential and then loosely by DFT, which in a few left the potential's cell as it was.", "The formation energy leaves out zero-point energy, which matters with so much hydrogen.", "The cohesive energy is relative to free atoms, and not to free molecules.", "An organic compound can lie far above the hull and still keep, since its bonds change only over high barriers.", "The groups are judged by their atoms' distances, and leave out bonds to metals.", "A label such as N1 counts that element's sites, in the structure's order.", "The formation energy is relative to N₂ molecules, H₂ molecules, α-Ga, graphite and Cl₂ molecules.", "In a crystal of molecules, the gap in r²SCAN+rVV10 was typically 35 to 45% narrower than by G₀W₀ in our tests."], "values": {"formation_energy_eV_per_atom": -0.389, "energy_above_hull_meV_per_atom": 182, "cohesive_energy_eV_per_atom": 4.27, "band_gap_eV": 4.6, "gap_is_direct": true, "least_direct_gap_eV": 4.6, "density_g_per_cm3": 1.91, "volume_Å3_per_atom": 12.46, "magnetic_order": "none", "covalent_groups_of_non_metals_per_formula_unit": {"C5H8N2": 1}, "dimensions_of_bonding": 0, "is_polar": false, "nearest_neighbours_Å": {"H–C": 1.08, "N–C": 1.35, "Ga–C": 1.98, "Ga–Cl": 2.17}, "neighbours": {"N1 and N2": "3 C at 1.35 to 1.46 Å", "H1, H2, H3, H4, H5, H6, H7 and H8": "1 C at 1.08 to 1.09 Å", "Ga": "1 C at 1.98 Å and 3 Cl (1 at 2.17, 1 at 2.20 and 1 at 2.21 Å) [GaCCl₃ tetrahedron, angles 106 to 115°]", "C1 and C3": "3 H at 1.09 Å and 1 N at 1.46 Å", "C2 and C4": "1 H at 1.08 Å, 1 C at 1.36 Å and 1 N at 1.37 Å (C–C–N 107°)", "C5": "2 N at 1.35 Å (106° apart) and 1 Ga at 1.98 Å", "Cl1, Cl2 and Cl3": "1 Ga at 2.17 to 2.21 Å"}, "lowest_mixture_of_other_formulas": [{"formula": "Ga(NH3)3Cl3", "space_group": "P-1", "share_of_atoms": 0.421, "formation_energy_eV_per_atom": -0.766, "structure_is_by_analogy": true}, {"formula": "C", "share_of_atoms": 0.237}, {"formula": "Ga(NH3)Cl3", "space_group": "Pbca", "share_of_atoms": 0.21, "formation_energy_eV_per_atom": -1.016, "structure_is_by_analogy": true}, {"formula": "CH4", "space_group": "I-43m", "share_of_atoms": 0.132, "formation_energy_eV_per_atom": -0.258, "structure_is_from": "the Materials Project"}], "energy_above_that_mixture_meV_per_atom": 182}, "measured": ["Measured at 100 K: a = 14.449 Å, b = 10.165 Å, c = 14.285 Å and β = 110.97° (El-Hellani et al., Inorganic Chemistry, 2012; COD 4331800). The relaxed volume is 3.3% smaller. In the measured cell, the relaxed fractional coordinates put every atom but H within 0.10 Å of its measured place, and every H within 0.24 Å. A measured place of H is often rough, above all where it was found with X-rays, which hardly see H and put it too near the atom that it is bonded to.", "Measured: volume 12.89 Å³/atom (100 K, diffraction)."], "structure": {"cell": {"a": 14.302, "b": 10.049, "c": 14.062, "beta": 110.43}, "sites": [["N", "8f", 0.1242, 0.161, 0.074], ["N", "8f", 0.2268, 0.3909, 0.9164], ["H", "8f", 0.0259, 0.2101, 0.4718], ["H", "8f", 0.024, 0.1397, 0.152], ["H", "8f", 0.0529, 0.3064, 0.131], ["H", "8f", 0.046, 0.0909, 0.923], ["H", "8f", 0.0838, 0.3136, 0.8428], ["H", "8f", 0.0964, 0.4233, 0.9457], ["H", "8f", 0.0957, 0.4885, 0.8282], ["H", "8f", 0.2386, 0.0214, 0.9363], ["Ga", "8f", 0.2203, 0.2781, 0.7207], ["C", "8f", 0.0385, 0.2072, 0.0982], ["C", "8f", 0.1167, 0.1013, 0.9839], ["C", "8f", 0.1186, 0.4049, 0.8804], ["C", "8f", 0.2109, 0.0686, 0.9899], ["C", "8f", 0.2203, 0.1645, 0.1362], ["Cl", "8f", 0.1195, 0.4348, 0.6313], ["Cl", "8f", 0.1255, 0.1038, 0.7169], ["Cl", "8f", 0.1728, 0.2634, 0.3531]], "relaxed_in": "r²SCAN+rVV10", "before_relaxation": {"source": "a measured one from the Crystallography Open Database", "space_group": "C2/c", "cell": {"a": 14.449, "b": 10.165, "c": 14.285, "beta": 110.97}, "sites": [["N", "8f", 0.1254, 0.16, 0.077], ["N", "8f", 0.2275, 0.3941, 0.9136], ["H", "8f", 0.0168, 0.2125, 0.4598], ["H", "8f", 0.027, 0.1457, 0.1459], ["H", "8f", 0.0547, 0.2916, 0.1317], ["H", "8f", 0.0587, 0.0961, 0.9306], ["H", "8f", 0.0879, 0.3313, 0.8479], ["H", "8f", 0.1001, 0.4341, 0.9333], ["H", "8f", 0.1009, 0.481, 0.8291], ["H", "8f", 0.2273, 0.0332, 0.9415], ["Ga", "8f", 0.2184, 0.2851, 0.7182], ["C", "8f", 0.0402, 0.2065, 0.1007], ["C", "8f", 0.1169, 0.1066, 0.9857], ["C", "8f", 0.1198, 0.4117, 0.8779], ["C", "8f", 0.2097, 0.0721, 0.9917], ["C", "8f", 0.2208, 0.1586, 0.1391], ["Cl", "8f", 0.1194, 0.4398, 0.6296], ["Cl", "8f", 0.1256, 0.1131, 0.7156], ["Cl", "8f", 0.1761, 0.2575, 0.3537]]}}, "notes_on_the_results": {"notes": ["The strongest bonds, judged by their lengths, form separate GaC₅N₂H₈Cl₃ groups, and the shortest contact between those is H–Cl at 2.56 Å. Between atoms other than H it is N–Cl at 3.33 Å.", "No moments survive from a start with parallel spins.", "The band gap is direct, at the zone-boundary point k = (1, 0, 0). The valence bands are as high at the zone-boundary point k = (0.5, 0.5, −0.5), to within 0.01 eV. Here k is in the reciprocal axes of the conventional cell."]}, "run_times": {"relaxation_and_ground_state": ["The learned potential PET-MAD, first guess at the structure, which DFT may not use (76 atoms): 25 s on 4 vCPUs (Intel Xeon).", "r²SCAN+rVV10 single point (76 atoms, 15 k-points, spin-polarised): 46 s on 16 vCPUs (Intel Xeon).", "r²SCAN+rVV10 relaxation, 2 runs (76 atoms): 37 s (48 k-points, 2 steps) and 41 s (15 k-points, 13 steps) on 16 vCPUs (Intel Xeon).", "r²SCAN+rVV10 single point with band energies, 2 runs (76 atoms, 15 k-points): 24 s (bands at 50 k-points) and 39 s (bands at 56 k-points) on 16 vCPUs.", "Together these used 52 vCPU-minutes."]}}